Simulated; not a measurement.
{"material": "amorphous Ti₀.₆Si₀.₄O₂ on monolayer MoSe₂", "family": "amorphous insulators on monolayer channels", "design": {"channel": "MoSe2", "host": "Ti", "guest": "Si", "share": 0.4, "nitrogen": 0}, "what": "one periodic stack of amorphous Ti₀.₆Si₀.₄O₂ and monolayer MoSe₂, with two interfaces", "formula": "Mo12Ti26H8O90Se24Si17", "method": "A stack is periodic, with one perfect trigonal prismatic sheet of 12 formula units between the two faces of a film of the insulator. The film was melted and quenched alone by the learned potential PET-MAD, with every mass set to 25 u, and four hydrogens on each face, which extra anions balance (two H₂O in an oxide). Restraints kept it within 21 Å, the anions apart, and each hydrogen on an anion near its face. That potential, with D3's dispersion, laid the sheet on the film and set the stack's height. Then r²SCAN+rVV10 relaxed its atoms for up to about eight steps at Γ, and r²SCAN at one other k-point lined up the sheet and the film's middle by the potentials at their atoms. The insulator's edges are medians over 6 cells of the glass alone, which PET-MAD quenched and r²SCAN relaxed. They are from PBE0 with 1/ε∞ of exact exchange, in one snapshot of PET-MAD's zero-point and 300 K vibrations. The sheet is cut from the 2H crystal, as r²SCAN+rVV10 relaxes that. Its edges are the free sheet's in HSE06, each moved as spin–orbit coupling moves r²SCAN's. The code is our DFT code, but for the crystal, the spin–orbit shifts and the glass's ε∞, which are VASP's.", "check_against_measurements": {"summary": "This method failed its check, against 20 barriers for holes by photoemission on MoS₂ and WS₂ of one or more layers. A change of insulator was 1.31 eV off (root mean square), where 0.5 was allowed and predicting no change gives 1.28. The values were 1.0 eV off, and the worst, one each of TiO₂ and ZnO, 2.5 eV. Three changes of channel on silica were 0.95 eV off, against 0.57. Six conduction edges by internal photoemission were from 0.4 eV too low to 1.4 eV too high. These figures are from before hydrogen was tethered to the anions in the melt. The channel's gap, which the barrier for electrons subtracts, is unchecked, as are the density, the permittivity and the bonds.", "properties": {}}, "caveats": ["The barriers rest on the dipoles of the film's faces, which the potential and the assumed amount of hydrogen set, and the standard errors leave that out. The potential feels no long-range field, and nothing keeps a film unpolarised. So a stack's barriers are for the film's middle, between faces whose own can differ by 2 eV. An insulator that is grown on a sheet may meet it quite differently, and its screening of the sheet's gap isn't included.", "A stack has a gap if r²SCAN gives it over 0.3 eV at its one k-point. The others are averaged in, and the mean is unsound if they are the majority.", "By our own rule, a cell is partly crystallised if its cations' strongest Bragg peak is over half a perfect crystal's. Glassy ones have 0.15 to 0.4 of it, and some lie between.", "The hybrid's gaps of these glasses can miss those of real films by about 2 eV either way. Silica's is 9.9 eV against a measured 8.9 (Afanas'ev and Stesmans, 2000).", "The quick quench leaves defects in some films, such as molecules of water, or silicon with under four anions."], "this_stack": {"electron_barrier_ev": 0.702, "hole_barrier_ev": 3.618, "r2scan_gap_at_one_k_point_ev": 1.388}, "mean_of_all_stacks": {"electron_barrier_ev": 0.652, "hole_barrier_ev": 3.668, "percent_with_a_gap": 93.75}, "partly_crystallised": false, "strongest_bragg_peak_of_the_cations": 0.278, "closest_pair_across_without_hydrogen": {"atoms": "Se–O", "angstrom": 2.99}, "hydrogens_on_no_anion": 0, "oxygens_with_two_or_more_hydrogens": 1, "silicons_with_under_four_anions": 0, "quench_ps": 15.0, "structure_from_learned_potential": {"lattice_angstrom": [[11.46, 0.0, 0.0], [-5.73, 9.924, 0.0], [0.0, 0.0, 27.838]], "sites_fractional": [["Mo", 0.1452, 0.6582, 0.0536], ["Se", 0.814, 0.327, 0.9934], ["Se", 0.8109, 0.3243, 0.1123], ["Mo", 0.3101, 0.9902, 0.0523], ["Se", 0.9793, 0.6588, 0.994], ["Se", 0.9788, 0.6581, 0.1132], ["Mo", 0.1455, 0.1584, 0.0539], ["Se", 0.8122, 0.8244, 0.9941], ["Se", 0.8125, 0.8265, 0.1133], ["Mo", 0.3126, 0.4936, 0.055], ["Se", 0.98, 0.1586, 0.994], ["Se", 0.9788, 0.1583, 0.1131], ["Mo", 0.4787, 0.8254, 0.0531], ["Se", 0.1468, 0.4923, 0.9947], ["Se", 0.144, 0.4919, 0.1136], ["Mo", 0.4796, 0.327, 0.0538], ["Se", 0.1422, 0.9899, 0.9945], ["Se", 0.1452, 0.9907, 0.1126], ["Mo", 0.6461, 0.6592, 0.0541], ["Se", 0.3129, 0.3287, 0.9959], ["Se", 0.3124, 0.3246, 0.114], ["Mo", 0.8125, 0.9919, 0.0533], ["Se", 0.4787, 0.6577, 0.9946], ["Se", 0.4803, 0.6615, 0.1137], ["Mo", 0.6459, 0.1594, 0.052], ["Se", 0.3113, 0.8239, 0.9933], ["Se", 0.3123, 0.8262, 0.1126], ["Mo", 0.813, 0.4927, 0.0534], ["Se", 0.4778, 0.1605, 0.9935], ["Se", 0.4771, 0.156, 0.1105], ["Mo", 0.9777, 0.8237, 0.0538], ["Se", 0.6463, 0.4932, 0.9943], ["Se", 0.6467, 0.4923, 0.1134], ["Mo", 0.9794, 0.3254, 0.0535], ["Se", 0.6457, 0.9914, 0.9931], ["Se", 0.6454, 0.9942, 0.1116], ["Ti", 0.1178, 0.0097, 0.6092], ["O", 0.7547, 0.6222, 0.2846], ["O", 0.6341, 0.0823, 0.2717], ["Ti", 0.4103, 0.4144, 0.3975], ["O", 0.5244, 0.4548, 0.3492], ["O", 0.4682, 0.5749, 0.426], ["O", 0.9244, 0.1938, 0.8229], ["O", 0.2142, 0.0168, 0.7574], ["Si", 0.2278, 0.9042, 0.7911], ["Si", 0.2515, 0.2752, 0.6738], ["O", 0.2198, 0.3191, 0.3745], ["O", 0.3711, 0.7867, 0.5635], ["Si", 0.2267, 0.5187, 0.5011], ["Ti", 0.5361, 0.0328, 0.4111], ["O", 0.1702, 0.0513, 0.4619], ["O", 0.3905, 0.962, 0.7964], ["O", 0.7272, 0.9273, 0.3067], ["O", 0.2178, 0.6297, 0.631], ["Ti", 0.5902, 0.1775, 0.3162], ["O", 0.0107, 0.849, 0.6395], ["Ti", 0.6195, 0.6931, 0.6493], ["Si", 0.8243, 0.0946, 0.436], ["O", 0.915, 0.2335, 0.4056], ["O", 0.9799, 0.108, 0.3284], ["O", 0.671, 0.569, 0.6567], ["O", 0.5867, 0.7914, 0.5118], ["O", 0.7428, 0.0535, 0.7388], ["O", 0.6982, 0.3542, 0.2942], ["O", 0.2919, 0.0654, 0.5967], ["Ti", 0.6414, 0.1434, 0.6249], ["O", 0.5339, 0.2103, 0.2116], ["Ti", 0.5458, 0.8366, 0.5759], ["O", 0.6841, 0.0802, 0.4527], ["O", 0.629, 0.0123, 0.5828], ["O", 0.9824, 0.4546, 0.7225], ["Ti", 0.3192, 0.5783, 0.6635], ["O", 0.2563, 0.7287, 0.3448], ["O", 0.4689, 0.8215, 0.2865], ["O", 0.5787, 0.5533, 0.5294], ["O", 0.9985, 0.6612, 0.3378], ["O", 0.4032, 0.33, 0.5754], ["O", 0.2584, 0.1702, 0.911], ["O", 0.5589, 0.0328, 0.6756], ["Ti", 0.9181, 0.7411, 0.3065], ["Ti", 0.769, 0.0518, 0.8021], ["O", 0.4054, 0.3049, 0.6691], ["O", 0.917, 0.5409, 0.636], ["O", 0.135, 0.31, 0.8848], ["Ti", 0.8468, 0.6146, 0.8207], ["O", 0.2563, 0.0652, 0.2241], ["O", 0.4255, 0.2845, 0.8277], ["Ti", 0.4855, 0.73, 0.4538], ["Si", 0.8466, 0.9654, 0.3445], ["O", 0.719, 0.827, 0.6974], ["Si", 0.0864, 0.2845, 0.828], ["O", 0.3177, 0.4628, 0.5248], ["O", 0.6683, 0.5099, 0.8377], ["Ti", 0.1595, 0.1753, 0.325], ["O", 0.6499, 0.9045, 0.2162], ["O", 0.9369, 0.5227, 0.8095], ["Si", 0.4728, 0.9779, 0.8461], ["O", 0.4495, 0.5737, 0.6059], ["O", 0.1324, 0.4309, 0.8039], ["O", 0.401, 0.1613, 0.514], ["O", 0.1535, 0.7466, 0.777], ["O", 0.5722, 0.4231, 0.753], ["Ti", 0.833, 0.8545, 0.7512], ["O", 0.3154, 0.6605, 0.4732], ["O", 0.2663, 0.5921, 0.7284], ["O", 0.7978, 0.9753, 0.3978], ["O", 0.4448, 0.0773, 0.8807], ["O", 0.5093, 0.8086, 0.7558], ["O", 0.1327, 0.4113, 0.4609], ["O", 0.1199, 0.748, 0.574], ["O", 0.5101, 0.4145, 0.2396], ["O", 0.2163, 0.244, 0.73], ["Si", 0.6212, 0.9347, 0.2707], ["O", 0.1888, 0.9479, 0.8428], ["O", 0.0319, 0.8349, 0.2564], ["O", 0.4493, 0.9915, 0.3447], ["O", 0.4767, 0.5866, 0.7024], ["O", 0.6941, 0.7916, 0.5924], ["O", 0.6501, 0.1898, 0.3749], ["O", 0.4151, 0.8289, 0.8705], ["O", 0.1008, 0.562, 0.2741], ["O", 0.142, 0.1784, 0.8134], ["Ti", 1.0, 0.9908, 0.4907], ["O", 0.8354, 0.6735, 0.563], ["O", 0.9891, 0.0092, 0.7432], ["Ti", 0.5772, 0.4077, 0.6898], ["Si", 0.215, 0.6821, 0.5768], ["Ti", 0.6002, 0.9155, 0.7048], ["O", 0.7719, 0.893, 0.8053], ["Si", 0.3352, 0.1308, 0.4613], ["Si", 0.1415, 0.1082, 0.7613], ["O", 0.0365, 0.0089, 0.5533], ["Ti", 0.0841, 0.3613, 0.4001], ["O", 0.5546, 0.2173, 0.5927], ["O", 0.8516, 0.8239, 0.4869], ["Si", 0.3638, 0.8553, 0.3138], ["O", 0.1769, 0.0275, 0.3158], ["Si", 0.4152, 0.195, 0.5702], ["O", 0.9317, 0.7325, 0.8681], ["Ti", 0.8634, 0.3947, 0.6717], ["O", 0.8886, 0.8505, 0.3447], ["O", 0.4441, 0.2164, 0.303], ["O", 0.1473, 0.5487, 0.5425], ["Ti", 0.3237, 0.1263, 0.8607], ["O", 0.1376, 0.1466, 0.6452], ["Ti", 0.6142, 0.4523, 0.2937], ["Ti", 0.4226, 0.6247, 0.7581], ["O", 0.6832, 0.3314, 0.683], ["Si", 0.4382, 0.4788, 0.5595], ["Ti", 0.9613, 0.6959, 0.6052], ["Si", 0.1865, 0.9534, 0.266], ["Si", 0.1062, 0.61, 0.3295], ["O", 0.8519, 0.7134, 0.7673], ["Si", 0.5274, 0.4352, 0.8075], ["O", 0.5094, 0.7875, 0.6489], ["O", 0.2787, 0.8838, 0.273], ["Ti", 0.376, 0.2384, 0.2489], ["O", 0.8235, 0.2491, 0.6347], ["O", 0.6321, 0.0443, 0.8369], ["O", 0.2372, 0.266, 0.2725], ["O", 0.5021, 0.8548, 0.4126], ["O", 0.925, 0.094, 0.477], ["Ti", 0.7256, 0.723, 0.5338], ["O", 0.077, 0.4845, 0.3637], ["Ti", 0.0798, 0.5479, 0.7731], ["O", 0.457, 0.5293, 0.8044], ["O", 0.2306, 0.3993, 0.658], ["O", 0.3926, 0.2756, 0.4335], ["O", 0.3994, 0.047, 0.4366], ["H", 0.6318, 0.8145, 0.2099], ["H", 0.6218, 0.2795, 0.223], ["H", 0.1191, 0.6285, 0.2499], ["H", 0.5341, 0.1264, 0.2161], ["H", 0.213, 0.2226, 0.9049], ["H", 0.1436, 0.3896, 0.8997], ["H", 0.0223, 0.8105, 0.8652], ["H", 0.4823, 0.8094, 0.8822]]}, "structure_after_r2scan": {"lattice_angstrom": [[11.46, 0.0, 0.0], [-5.73, 9.924, 0.0], [0.0, 0.0, 27.838]], "sites_fractional": [["Mo", 0.0959, 0.6736, 0.0537], ["Se", 0.7629, 0.3404, 0.9941], ["Se", 0.763, 0.3409, 0.1136], ["Mo", 0.2612, 0.0066, 0.0534], ["Se", 0.9293, 0.6735, 0.994], ["Se", 0.9295, 0.6735, 0.1136], ["Mo", 0.0955, 0.1732, 0.0541], ["Se", 0.7626, 0.8405, 0.994], ["Se", 0.7626, 0.8399, 0.1133], ["Mo", 0.2627, 0.508, 0.0544], ["Se", 0.9291, 0.1732, 0.9943], ["Se", 0.929, 0.1732, 0.1138], ["Mo", 0.4291, 0.8412, 0.0537], ["Se", 0.0962, 0.5066, 0.9942], ["Se", 0.0957, 0.5074, 0.1137], ["Mo", 0.4299, 0.3416, 0.0538], ["Se", 0.0937, 0.0057, 0.9943], ["Se", 0.0953, 0.0062, 0.1137], ["Mo", 0.5961, 0.6736, 0.0536], ["Se", 0.2628, 0.3418, 0.9952], ["Se", 0.2629, 0.3405, 0.1139], ["Mo", 0.7623, 0.0069, 0.054], ["Se", 0.4291, 0.6742, 0.9942], ["Se", 0.4302, 0.6751, 0.1136], ["Mo", 0.5962, 0.1742, 0.0539], ["Se", 0.2622, 0.8405, 0.9937], ["Se", 0.2622, 0.8408, 0.1134], ["Mo", 0.7629, 0.5073, 0.0538], ["Se", 0.4305, 0.1745, 0.9947], ["Se", 0.4269, 0.1733, 0.1125], ["Mo", 0.9288, 0.8397, 0.0539], ["Se", 0.5964, 0.5073, 0.9938], ["Se", 0.5967, 0.5077, 0.1136], ["Mo", 0.9295, 0.3401, 0.054], ["Se", 0.5961, 0.0077, 0.994], ["Se", 0.5954, 0.0078, 0.1135], ["Ti", 0.131, 0.0066, 0.6099], ["O", 0.7703, 0.615, 0.2838], ["O", 0.6641, 0.0838, 0.2773], ["Ti", 0.4263, 0.4061, 0.3976], ["O", 0.5373, 0.4449, 0.3486], ["O", 0.4817, 0.5654, 0.4269], ["O", 0.9286, 0.1907, 0.8229], ["O", 0.225, 0.0188, 0.758], ["Si", 0.2379, 0.9056, 0.7917], ["Si", 0.2626, 0.2738, 0.6731], ["O", 0.238, 0.3138, 0.3754], ["O", 0.385, 0.785, 0.5625], ["Si", 0.2411, 0.5175, 0.5006], ["Ti", 0.5516, 0.026, 0.412], ["O", 0.1832, 0.0412, 0.4604], ["O", 0.4003, 0.9622, 0.7973], ["O", 0.7483, 0.9158, 0.3052], ["O", 0.2312, 0.6307, 0.6303], ["Ti", 0.6103, 0.1752, 0.3183], ["O", 0.0244, 0.8459, 0.6406], ["Ti", 0.6323, 0.6924, 0.6492], ["Si", 0.8424, 0.0884, 0.4349], ["O", 0.9315, 0.2276, 0.4045], ["O", 0.9998, 0.1011, 0.3278], ["O", 0.6806, 0.5662, 0.6579], ["O", 0.5997, 0.7856, 0.5118], ["O", 0.7526, 0.0529, 0.7396], ["O", 0.7188, 0.3516, 0.2974], ["O", 0.3063, 0.0637, 0.599], ["Ti", 0.656, 0.1418, 0.6235], ["O", 0.5402, 0.1845, 0.2113], ["Ti", 0.5599, 0.8346, 0.5752], ["O", 0.7017, 0.0709, 0.4528], ["O", 0.6456, 0.0111, 0.5815], ["O", 0.9933, 0.4541, 0.7219], ["Ti", 0.3329, 0.5787, 0.663], ["O", 0.276, 0.7246, 0.3453], ["O", 0.4908, 0.822, 0.2874], ["O", 0.5932, 0.5493, 0.5303], ["O", 0.0163, 0.6519, 0.337], ["O", 0.414, 0.3267, 0.5753], ["O", 0.2661, 0.1733, 0.9109], ["O", 0.5725, 0.0319, 0.6737], ["Ti", 0.9341, 0.731, 0.306], ["Ti", 0.7738, 0.0453, 0.8034], ["O", 0.4161, 0.3018, 0.6682], ["O", 0.9285, 0.5373, 0.6352], ["O", 0.141, 0.312, 0.884], ["Ti", 0.8545, 0.6166, 0.8198], ["O", 0.2707, 0.0557, 0.224], ["O", 0.4339, 0.2819, 0.827], ["Ti", 0.5009, 0.7235, 0.4531], ["Si", 0.8672, 0.9575, 0.3435], ["O", 0.7313, 0.8296, 0.6962], ["Si", 0.0907, 0.2837, 0.8278], ["O", 0.3325, 0.4634, 0.5252], ["O", 0.6766, 0.5105, 0.8368], ["Ti", 0.18, 0.1692, 0.3252], ["O", 0.6675, 0.9145, 0.2154], ["O", 0.9435, 0.5233, 0.8085], ["Si", 0.4771, 0.9735, 0.8481], ["O", 0.4638, 0.5718, 0.6062], ["O", 0.1362, 0.4298, 0.8029], ["O", 0.4081, 0.154, 0.5149], ["O", 0.1632, 0.7483, 0.7764], ["O", 0.5812, 0.421, 0.7523], ["Ti", 0.8446, 0.8549, 0.7504], ["O", 0.3302, 0.6578, 0.4717], ["O", 0.2775, 0.5911, 0.7273], ["O", 0.8169, 0.9699, 0.3965], ["O", 0.455, 0.0772, 0.8824], ["O", 0.5205, 0.8095, 0.755], ["O", 0.1467, 0.4056, 0.4615], ["O", 0.1341, 0.7488, 0.573], ["O", 0.5298, 0.4028, 0.2383], ["O", 0.2287, 0.2447, 0.7295], ["Si", 0.6439, 0.934, 0.2716], ["O", 0.1986, 0.9488, 0.8434], ["O", 0.0479, 0.8257, 0.2566], ["O", 0.4661, 0.9875, 0.3459], ["O", 0.4887, 0.5897, 0.7028], ["O", 0.7078, 0.7898, 0.5921], ["O", 0.6619, 0.1872, 0.3787], ["O", 0.4062, 0.8204, 0.8696], ["O", 0.1243, 0.5512, 0.2755], ["O", 0.1484, 0.1806, 0.8126], ["Ti", 0.0154, 0.9837, 0.4902], ["O", 0.8502, 0.6735, 0.5638], ["O", 0.0002, 0.0104, 0.7424], ["Ti", 0.5879, 0.4027, 0.6894], ["Si", 0.2287, 0.6817, 0.5761], ["Ti", 0.6138, 0.9159, 0.7048], ["O", 0.7818, 0.8889, 0.8045], ["Si", 0.3483, 0.1208, 0.4613], ["Si", 0.1518, 0.11, 0.7614], ["O", 0.0509, 0.0018, 0.5532], ["Ti", 0.1022, 0.3544, 0.4004], ["O", 0.5685, 0.2168, 0.592], ["O", 0.8641, 0.8187, 0.4864], ["Si", 0.3829, 0.852, 0.3143], ["O", 0.1947, 0.02, 0.3163], ["Si", 0.4267, 0.1918, 0.5707], ["O", 0.9405, 0.7383, 0.8654], ["Ti", 0.8749, 0.3916, 0.6713], ["O", 0.9097, 0.8429, 0.3455], ["O", 0.4622, 0.2094, 0.303], ["O", 0.1611, 0.5488, 0.5415], ["Ti", 0.334, 0.1264, 0.8625], ["O", 0.1476, 0.1448, 0.6446], ["Ti", 0.6306, 0.4442, 0.2931], ["Ti", 0.4318, 0.6251, 0.7584], ["O", 0.695, 0.3275, 0.6827], ["Si", 0.4518, 0.4766, 0.5598], ["Ti", 0.9767, 0.6949, 0.6054], ["Si", 0.2021, 0.9451, 0.2661], ["Si", 0.127, 0.6044, 0.3298], ["O", 0.8603, 0.7109, 0.7647], ["Si", 0.5351, 0.4324, 0.8071], ["O", 0.5212, 0.7852, 0.6476], ["O", 0.2968, 0.8783, 0.2735], ["Ti", 0.3949, 0.2285, 0.2481], ["O", 0.8376, 0.2465, 0.6346], ["O", 0.6358, 0.0324, 0.8388], ["O", 0.2568, 0.2581, 0.2729], ["O", 0.5212, 0.8475, 0.4112], ["O", 0.9445, 0.0897, 0.4759], ["Ti", 0.7388, 0.7202, 0.5337], ["O", 0.0983, 0.4801, 0.3649], ["Ti", 0.0868, 0.5491, 0.7733], ["O", 0.4635, 0.5252, 0.8033], ["O", 0.2445, 0.3993, 0.6569], ["O", 0.4081, 0.2643, 0.4324], ["O", 0.4129, 0.0345, 0.439], ["H", 0.6355, 0.8247, 0.2037], ["H", 0.6365, 0.2383, 0.2171], ["H", 0.1448, 0.6124, 0.2491], ["H", 0.5208, 0.0928, 0.2064], ["H", 0.2239, 0.2289, 0.9052], ["H", 0.1452, 0.3887, 0.8998], ["H", 0.0328, 0.8152, 0.8644], ["H", 0.4331, 0.8051, 0.9007]]}, "definitions": "The barrier for holes is the channel's valence edge less the insulator's, and that for electrons is the insulator's conduction edge less the channel's. By our own rule, the glass's valence edge passes over one filled level for every 20 anions, which in oxides usually puts it 0.2 to 0.7 eV under the highest, and with nitrogen can put it further. Its conduction edge passes over up to as many empty levels that are spread over fewer than ten atoms.", "run_times": ["r²SCAN and HSE06 on the channel in our DFT code, 2 runs (3 to 12 atoms): 10 to 58 s each on 16 vCPUs (AMD EPYC).", "melt, quench and vibrations of the glass with PET-MAD, 6 runs (105 atoms): 3,016 to 3,149 s each on 4 vCPUs (AMD EPYC).", "r²SCAN relaxation of the glass in our DFT code, 6 runs (105 atoms): 225 to 812 s each on 16 vCPUs (AMD EPYC, Intel Xeon).", "levels of the glass in our DFT code, once with HSE06 and twice with dielectric-dependent PBE0, 6 runs (105 atoms): 251 to 456 s each on 16 vCPUs (AMD EPYC, Intel Xeon).", "melt and quench of the film with PET-MAD, 16 runs (141 atoms): 1,020 to 3,281 s each on 4 vCPUs (AMD EPYC, Intel Xeon).", "relaxation of the sheet on the film with PET-MAD and D3, 16 runs (177 atoms): 425 to 999 s each on 4 vCPUs (AMD EPYC).", "r²SCAN+rVV10 relaxation of the stack in our DFT code, 16 runs (177 atoms): 89 to 363 s each on 16 vCPUs (AMD EPYC, Intel Xeon)."]}